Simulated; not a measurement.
{"formula": "Sc2AlB2", "space_group": "Cmmm", "property": "plasma frequency and Fermi velocity", "method": {"name": "r²SCAN", "program": "The DFT code and BoltzTraP2 26.3.1", "known_error": "In our tests on 28 metals, its plasma frequencies missed the measured ones by 13% in the median and were mostly too high, most of all in the magnets Fe and FeSn, at 1.7 and 2.6 times the measured."}, "notes": ["BoltzTraP2 interpolated the bands from 484 irreducible k-points. The sums over the Fermi surface are at 300 K, without spin–orbit coupling. The plasma frequency is Drude's, unscreened. All electrons are taken to have one mean free path λ, which isn't calculated. Correlations that make electrons heavier are left out."], "values": {"plasma_frequency_eV": 3.91, "rms_fermi_velocity_1e5_m_per_s": 5.46, "resistivity_times_mean_free_path_1e-16_ohm_m2": 18.8, "lowest_plasma_frequency_eV": 3.28, "highest_plasma_frequency_eV": 4.92, "resistivity_times_mean_free_path_along_best_axis_1e-16_ohm_m2": 12.4, "resistivity_times_mean_free_path_along_worst_axis_1e-16_ohm_m2": 28.0}, "structure": {"cell": {"a": 3.178, "b": 11.742, "c": 3.612}, "sites": [["Sc", "4i", 0, 0.1399, 0], ["Al", "2c", 0.5, 0, 0.5], ["B", "4j", 0, 0.2851, 0.5]], "relaxed_in": "r²SCAN", "starting_structure": "a calculated one from the Open Quantum Materials Database"}, "ground_state": {"method": "r²SCAN", "program": "dft", "energy_above_hull_meV_per_atom": 42, "magnetic_order": "none"}, "notes_on_the_results": {"notes": ["The plasma frequency is 4.92 eV along a, 3.31 along c and 3.28 along b, with a root mean square of 3.91. On their own k-mesh, these sums have 0.26 states per eV and atom at the Fermi level.", "The resistivity times λ is 12.4 × 10⁻¹⁶ Ω m² along a, 23.0 along c and 28.0 along b, with a harmonic mean of 18.8."]}, "run_times": {"this_property": ["r²SCAN single point with band energies, 3 runs (5 atoms, 672 k-points): from 9 s (bands at 190 k-points) to 12 s (bands at 484 k-points) on 4 vCPUs (AMD EPYC), summing to 30 s.", "BoltzTraP2, band interpolation and Boltzmann transport, 2 runs (5 atoms, 4 bands): 7 s (190 irreducible k-points) and 7 s (484 irreducible k-points) on 4 vCPUs (AMD EPYC).", "Together these used 2.9 vCPU-minutes."]}}